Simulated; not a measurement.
{"formula": "Cs2PdCl2F2", "space_group": "Cmmm", "property": "electric field gradients and quadrupole couplings", "method": {"name": "r²SCAN+rVV10", "program": "dft", "known_error": "In our tests on 74 crystals, 83 quadrupole couplings of various elements lay typically 10% from the measured ones, and within 25% four times in five, though small ones can be far off."}, "notes": ["The gradients are for atoms at rest. Vzz is the tensor's principal value of largest size. A coupling is the size of eQVzz/h, for the isotope's tabulated quadrupole moment Q (Stone, IAEA, INDC(NDS)-0833, 2021).", "The remaining notes are on the crystal's structure and ground state.", "In our tests on compounds of Rh, Ir, Pd, Pt or Au with oxygen or a halogen, the gap in r²SCAN+rVV10 was typically 30 to 50% narrower than HSE06's, which may itself be too wide."], "structure": {"cell": {"a": 8.235, "b": 11.011, "c": 4.189}, "sites": [["Cs", "4e", 0.25, 0.25, 0], ["Pd", "2c", 0.5, 0, 0.5], ["Cl", "4h", 0.2191, 0, 0.5], ["F", "4j", 0, 0.3203, 0.5]], "relaxed_in": "r²SCAN+rVV10", "starting_structure": "a calculated one, made by putting other elements into a structure from the Materials Project or the Crystallography Open Database and relaxing it with the learned potential PET-OMat"}, "values": {"sites": {"Cs": {"Vzz_1e21_V_per_m2": 7.81, "asymmetry": 0.26, "isotope": "133Cs", "quadrupole_coupling_size_MHz": 0.647, "highest_NQR_line_MHz": 0.138}, "Pd": {"Vzz_1e21_V_per_m2": null}, "Cl": {"Vzz_1e21_V_per_m2": 17.3, "asymmetry": 0.06, "Vzz_axis": "along a (towards a neighbouring Pd)", "isotope": "35Cl", "quadrupole_coupling_size_MHz": 34.2, "highest_NQR_line_MHz": 17.1}, "F": {"Vzz_1e21_V_per_m2": 15.2, "asymmetry": 0.12}}}, "ground_state": {"method": "r²SCAN+rVV10", "program": "dft", "energy_above_hull_meV_per_atom": 2, "magnetic_order": "none"}, "notes_on_the_results": {"notes": ["In 10²¹ V/m², Vzz comes out as −19.6 (asymmetry 0.55) at Pd. That isn't given as a value, since it's what is left of large parts that cancel, on which our codes have disagreed.", "By Löwdin's projections, Cl's p orbital along the axis of Vzz holds 1.63 electrons, and the two across it 1.87 each on average. These counts move charge from anions to cations, so they compare only between sites with like neighbours, and to about 0.03 electron. In our tests such counts followed large changes of a gradient, but not always those of about 10%."]}, "run_times": {"this_property": ["r²SCAN+rVV10 single point with electric field gradients (7 atoms, 224 k-points): 9 s on 4 vCPUs (AMD EPYC).", "r²SCAN+rVV10 single point (7 atoms, 224 k-points): 10 s on 4 vCPUs (AMD EPYC).", "Together these used 76 vCPU-seconds."]}}